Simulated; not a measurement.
{"formula": "NaGaGeO4", "space_group": "I-4", "property": "effective masses", "method": {"name": "r²SCAN without spin–orbit coupling or phonons, as the bare bands' conductivity masses, averaged over each edge's carriers at 300 K", "program": "The DFT code and BoltzTraP2 26.3.1", "known_error": "We have no test on bands as narrow as its holes', whose masses depend strongly on the functional, and whose real carriers often hop as small polarons, while in our tests the electrons' masses of 12 semiconductors were 8% off HSE06's."}, "notes": ["A carrier's mass is the harmonic mean over directions.", "The distance to the next band is the least at one k-point, among the states within 0.1 eV of the edge.", "Coordinates of k are in the reciprocal axes of the conventional cell.", "The remaining notes are on the crystal's structure and ground state.", "The gap in r²SCAN is typically 20 to 30% too narrow, by our tests."], "structure": {"cell": {"a": 5.099, "c": 7.661}, "sites": [["Na", "2a", 0, 0, 0], ["Ga", "2c", 0, 0.5, 0.25], ["Ge", "2b", 0, 0, 0.5], ["O", "8g", 0.1607, 0.2425, 0.3776]], "relaxed_in": "r²SCAN", "starting_structure": "a calculated one, made by putting other elements into a structure from the Materials Project or the Crystallography Open Database and relaxing it with the learned potential PET-OMat"}, "values": {"electron_mass_mₑ": 0.42, "electron_masses_by_direction_mₑ": {"in the ab plane": 0.44, "along c": 0.4}, "electron_density_of_states_mass_mₑ": 0.42, "effective_density_of_conduction_states_at_300_K_per_cm3": 6.8e+18, "conduction_bottom_at": "Γ", "distance_to_the_next_conduction_band_eV": 4.49, "hole_mass_mₑ": 3.6, "hole_masses_by_direction_mₑ": {"in the ab plane": 3.7, "along c": 3.3}, "hole_density_of_states_mass_mₑ": 9.3, "effective_density_of_valence_states_at_300_K_per_cm3": 7.1e+20, "valence_top_at": "zone-boundary point k = (0.5, 0, 0.5)", "distance_to_the_next_valence_band_eV": 0.1}, "ground_state": {"method": "r²SCAN", "program": "dft", "energy_above_hull_meV_per_atom": 21, "magnetic_order": "none"}, "notes_on_the_results": {"notes": ["The remaining notes are on the crystal's structure and ground state.", "The crystal lies 21 meV per atom above another structure of this formula, one built by analogy with a form of NaGaSiO₄, in space group P6_3."]}, "run_times": {"this_property": ["r²SCAN single point with band energies, 6 runs (7 atoms, 5×5×5 k-mesh): from 7 s (bands at 24 k-points) to 21 s (bands at 320 k-points) on 4 vCPUs (Intel Xeon), summing to 87 s.", "BoltzTraP2, band interpolation and Boltzmann transport (7 atoms, 5 bands, 463 irreducible k-points): 39 s on 4 vCPUs (AMD EPYC).", "Together these used 8.4 vCPU-minutes."]}}